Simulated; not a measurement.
{"material": "amorphous Mg₀.₇Al₀.₃O₁.₁₅ on GaSb", "family": "amorphous insulators on silicon, germanium and other cubic channels", "design": {"channel": "GaSb", "host": "Mg", "guest": "Al", "share": 0.3, "nitrogen": 0}, "what": "one periodic stack of amorphous Mg₀.₇Al₀.₃O₁.₁₅ and GaSb(001), with two interfaces", "formula": "Al28Ga48Mg65O119Sb40", "method": "A stack is periodic, with two abrupt interfaces on GaSb(001), and has no native oxide, interlayer, hydrogen or fixed charge. Both of the channel's faces end in Ga. The insulator has just enough extra anions to take the electrons of the faces' cut bonds. The insulator was melted and quenched between the faces by the learned potential PET-MAD, with every mass set to 25 u, under restraints that keep the channel whole, its back bonds free of anions, the anions apart and the film unpolarised. Then r²SCAN relaxed it for up to about eight steps at one k-point, with the channel's inner planes held, and lined up the two sides by the potentials at their atoms. The insulator's edges are medians over 6 cells of the glass alone, which PET-MAD quenched and r²SCAN relaxed. They are from PBE0 with 1/ε∞ of exact exchange, in one snapshot of PET-MAD's zero-point and 300 K vibrations. The channel's edges are HSE06's at r²SCAN's lattice, with the valence edge raised as spin–orbit coupling raises r²SCAN's. The code is our DFT code, but for the channel's lattice and spin–orbit shift and the glass's ε∞, which are VASP's.", "check_against_measurements": {"summary": "This method failed its check, against internal photoemission from one group on 12 channels and photoemission from seven groups on silicon. Between channels, a change in the insulator's conduction edge over the channel's valence edge was 0.68 eV off (root mean square), where 0.5 was allowed and predicting no change gives 0.70. A change of insulator was 0.69 eV off for electrons, against 0.64, and 0.87 for holes, against 0.92. Without silica, both were about twice as far off as predicting no change. Against internal photoemission, the conduction edges of insulators other than silica lay 0.5 eV too low on silicon, on average, and 0.5 eV too high on germanium. Barriers for holes were 0.7 eV too high on average, and Al₂O₃'s and HfO₂'s on silicon 0.9 to 2.3 eV too high. Nine of the alloy channels weren't compared, SiGe among them. The channel's gap, which the barrier for electrons subtracts, is unchecked, as are the density, the permittivity and the bonds.", "properties": {}}, "caveats": ["The potential feels no long-range field, and it sets where the ions near the interface end up, and so the interface's dipole. Melting eight pairs again in r²SCAN moved their mean barriers by up to 0.7 eV, and the standard errors leave that out.", "A stack has a gap if r²SCAN gives it over 0.3 eV at its one k-point. The others are averaged in, and the mean is unsound if they are the majority.", "By our own rule, a cell is partly crystallised if its cations' strongest Bragg peak is over half a perfect crystal's. Glassy ones have 0.15 to 0.4 of it, and some lie between.", "The hybrid's gaps of these glasses can miss those of real films by about 2 eV either way. Silica's is 9.9 eV against a measured 8.9 (Afanas'ev and Stesmans, 2000)."], "this_stack": {"electron_barrier_ev": 2.409, "hole_barrier_ev": 3.222, "r2scan_gap_at_one_k_point_ev": 1.164}, "mean_of_all_stacks": {"electron_barrier_ev": 2.157, "hole_barrier_ev": 3.474, "percent_with_a_gap": 90.0}, "partly_crystallised": false, "strongest_bragg_peak_of_the_cations": 0.191, "mean_atom_of_the_channel_faces": {"bonds_to_insulator_anions": 1.875, "bonds_to_insulator_cations": 0.125, "bonds_along_the_face": 0.0, "share_with_under_four_bonds": 0.188}, "largest_force_left_ev_angstrom": 0.09, "quench_ps": 14.7, "structure_from_learned_potential": {"lattice_angstrom": [[12.272, 0.0, 0.0], [0.0, 12.272, 0.0], [0.0, 0.0, 34.336]], "sites_fractional": [["Ga", 0.9757, 0.9897, 0.43], ["Ga", 0.2653, 0.2807, 0.4572], ["Ga", 0.9677, 0.4954, 0.4488], ["Ga", 0.2839, 0.7799, 0.4433], ["Ga", 0.4895, 0.9906, 0.4448], ["Ga", 0.7612, 0.2915, 0.4428], ["Ga", 0.4803, 0.469, 0.4535], ["Ga", 0.7953, 0.7946, 0.447], ["Sb", 0.1218, 0.3819, 0.409], ["Sb", 0.3695, 0.1348, 0.4067], ["Sb", 0.1326, 0.8757, 0.4005], ["Sb", 0.385, 0.6227, 0.4052], ["Sb", 0.6135, 0.3816, 0.4002], ["Sb", 0.8668, 0.1439, 0.3988], ["Sb", 0.6292, 0.8745, 0.4038], ["Sb", 0.8738, 0.6339, 0.4017], ["Ga", 0.008, 0.2587, 0.3581], ["Ga", 0.2548, 0.0082, 0.3578], ["Ga", 0.002, 0.7497, 0.3563], ["Ga", 0.2509, 0.5017, 0.3606], ["Ga", 0.4959, 0.2466, 0.3575], ["Ga", 0.7478, 0.0, 0.3575], ["Ga", 0.5043, 0.7481, 0.3585], ["Ga", 0.748, 0.5048, 0.3573], ["Sb", 0.125, 0.125, 0.3127], ["Sb", 0.375, 0.375, 0.3127], ["Sb", 0.125, 0.625, 0.3127], ["Sb", 0.375, 0.875, 0.3127], ["Sb", 0.625, 0.125, 0.3127], ["Sb", 0.875, 0.375, 0.3127], ["Sb", 0.625, 0.625, 0.3127], ["Sb", 0.875, 0.875, 0.3127], ["Ga", 0.0, 0.0, 0.2681], ["Ga", 0.25, 0.25, 0.2681], ["Ga", 0.0, 0.5, 0.2681], ["Ga", 0.25, 0.75, 0.2681], ["Ga", 0.5, 0.0, 0.2681], ["Ga", 0.75, 0.25, 0.2681], ["Ga", 0.5, 0.5, 0.2681], ["Ga", 0.75, 0.75, 0.2681], ["Sb", 0.125, 0.375, 0.2234], ["Sb", 0.375, 0.125, 0.2234], ["Sb", 0.125, 0.875, 0.2234], ["Sb", 0.375, 0.625, 0.2234], ["Sb", 0.625, 0.375, 0.2234], ["Sb", 0.875, 0.125, 0.2234], ["Sb", 0.625, 0.875, 0.2234], ["Sb", 0.875, 0.625, 0.2234], ["Ga", 0.0, 0.25, 0.1787], ["Ga", 0.25, 0.0, 0.1787], ["Ga", 0.0, 0.75, 0.1787], ["Ga", 0.25, 0.5, 0.1787], ["Ga", 0.5, 0.25, 0.1787], ["Ga", 0.75, 0.0, 0.1787], ["Ga", 0.5, 0.75, 0.1787], ["Ga", 0.75, 0.5, 0.1787], ["Sb", 0.125, 0.125, 0.134], ["Sb", 0.375, 0.375, 0.134], ["Sb", 0.125, 0.625, 0.134], ["Sb", 0.375, 0.875, 0.134], ["Sb", 0.625, 0.125, 0.134], ["Sb", 0.875, 0.375, 0.134], ["Sb", 0.625, 0.625, 0.134], ["Sb", 0.875, 0.875, 0.134], ["Ga", 0.0069, 0.9959, 0.0884], ["Ga", 0.2502, 0.2515, 0.0877], ["Ga", 0.0004, 0.502, 0.0902], ["Ga", 0.2512, 0.7462, 0.0897], ["Ga", 0.5058, 0.9997, 0.0881], ["Ga", 0.7443, 0.2484, 0.087], ["Ga", 0.5048, 0.4953, 0.0853], ["Ga", 0.7528, 0.7485, 0.0878], ["Sb", 0.1197, 0.3797, 0.0448], ["Sb", 0.3839, 0.1296, 0.044], ["Sb", 0.1237, 0.86, 0.0448], ["Sb", 0.3747, 0.6259, 0.0437], ["Sb", 0.6318, 0.372, 0.0359], ["Sb", 0.879, 0.1234, 0.046], ["Sb", 0.6397, 0.8826, 0.0428], ["Sb", 0.8806, 0.6216, 0.0439], ["Ga", 0.9468, 0.2989, 0.005], ["Ga", 0.2785, 0.9692, 0.0091], ["Ga", 0.0065, 0.7314, 0.9914], ["Ga", 0.2165, 0.5298, 0.0006], ["Ga", 0.5115, 0.2339, 0.9893], ["Ga", 0.8095, 0.9717, 0.9954], ["Ga", 0.4829, 0.7781, 0.0033], ["Ga", 0.8112, 0.4592, 0.9954], ["Mg", 0.8702, 0.3557, 0.6047], ["O", 0.3564, 0.0432, 0.9183], ["O", 0.9709, 0.6235, 0.6673], ["O", 0.7874, 0.1498, 0.8027], ["O", 0.4481, 0.5342, 0.9176], ["Al", 0.1333, 0.5174, 0.8351], ["O", 0.183, 0.5281, 0.543], ["Al", 0.5045, 0.0058, 0.783], ["O", 0.2107, 0.7017, 0.5866], ["Mg", 0.8685, 0.7797, 0.7413], ["O", 0.8944, 0.2006, 0.6064], ["O", 0.5839, 0.104, 0.7576], ["Mg", 0.7471, 0.0787, 0.754], ["O", 0.5258, 0.6811, 0.7033], ["O", 0.2189, 0.8309, 0.912], ["O", 0.3646, 0.0417, 0.7828], ["Mg", 0.5917, 0.3699, 0.7737], ["Mg", 0.8768, 0.2115, 0.6634], ["Mg", 0.0576, 0.9242, 0.8615], ["Al", 0.0381, 0.572, 0.7094], ["O", 0.4001, 0.8982, 0.985], ["Mg", 0.3066, 0.9822, 0.5788], ["O", 0.3532, 0.3988, 0.4712], ["Mg", 0.6534, 0.7612, 0.5282], ["Al", 0.117, 0.2403, 0.5441], ["Mg", 0.1176, 0.1727, 0.8669], ["Mg", 0.6412, 0.1502, 0.8295], ["Mg", 0.4389, 0.024, 0.8697], ["O", 0.7896, 0.5551, 0.9543], ["O", 0.3495, 0.2866, 0.788], ["O", 0.7555, 0.0578, 0.5337], ["O", 0.5145, 0.7229, 0.5058], ["Mg", 0.4881, 0.9879, 0.9466], ["O", 0.3495, 0.4178, 0.7144], ["Mg", 0.4056, 0.003, 0.6663], ["Mg", 0.1559, 0.6765, 0.9254], ["O", 0.5708, 0.0493, 0.4822], ["O", 0.983, 0.999, 0.819], ["O", 0.7323, 0.9315, 0.6403], ["O", 0.1442, 0.6504, 0.9824], ["Al", 0.3903, 0.2187, 0.5403], ["Mg", 0.0252, 0.4892, 0.5497], ["O", 0.9316, 0.7422, 0.7957], ["Al", 0.2555, 0.5665, 0.5868], ["O", 0.5148, 0.731, 0.6213], ["O", 0.1311, 0.3733, 0.8398], ["O", 0.8186, 0.3582, 0.8374], ["O", 0.0227, 0.3391, 0.5282], ["O", 0.3478, 0.1314, 0.5765], ["O", 0.9884, 0.4309, 0.9072], ["O", 0.3737, 0.3456, 0.5629], ["Al", 0.9313, 0.6235, 0.614], ["O", 0.7234, 0.7116, 0.7436], ["O", 0.6549, 0.6377, 0.5619], ["Mg", 0.8705, 0.8873, 0.8183], ["O", 0.8663, 0.3882, 0.4609], ["O", 0.9813, 0.2188, 0.9626], ["Mg", 0.303, 0.2653, 0.6083], ["O", 0.1706, 0.2717, 0.7374], ["O", 0.7152, 0.1142, 0.8797], ["Al", 0.3117, 0.2976, 0.7377], ["O", 0.1955, 0.5579, 0.8808], ["O", 0.5534, 0.716, 0.9624], ["O", 0.5418, 0.212, 0.538], ["O", 0.3755, 0.176, 0.7178], ["Mg", 0.1038, 0.1377, 0.9458], ["O", 0.8923, 0.9249, 0.8787], ["O", 0.3264, 0.7409, 0.7633], ["O", 0.8066, 0.9285, 0.7593], ["O", 0.7683, 0.0285, 0.948], ["Mg", 0.7097, 0.9869, 0.5851], ["O", 0.0769, 0.7029, 0.7257], ["Mg", 0.6732, 0.7257, 0.6103], ["O", 0.4445, 0.3057, 0.6318], ["Mg", 0.8001, 0.4969, 0.76], ["Mg", 0.1007, 0.7176, 0.7887], ["Al", 0.6792, 0.0552, 0.6587], ["O", 0.1821, 0.9284, 0.7558], ["Al", 0.4493, 0.4363, 0.6011], ["Mg", 0.7045, 0.3262, 0.8721], ["O", 0.0464, 0.1182, 0.5514], ["Mg", 0.3466, 0.5922, 0.7853], ["O", 0.5848, 0.4093, 0.5839], ["Mg", 0.1105, 0.1613, 0.6997], ["O", 0.8943, 0.853, 0.9811], ["O", 0.1749, 0.1434, 0.8122], ["Mg", 0.715, 0.9497, 0.8978], ["O", 0.2223, 0.0636, 0.6739], ["Mg", 0.4701, 0.3858, 0.6806], ["Mg", 0.3121, 0.4456, 0.5249], ["Al", 0.8816, 0.6263, 0.8243], ["O", 0.362, 0.689, 0.8781], ["Mg", 0.6851, 0.8322, 0.7767], ["O", 0.9178, 0.8461, 0.6918], ["O", 0.6604, 0.1226, 0.6136], ["O", 0.9954, 0.7068, 0.9349], ["Mg", 0.4952, 0.6839, 0.9112], ["Mg", 0.9125, 0.5711, 0.9159], ["O", 0.7865, 0.3928, 0.5567], ["O", 0.1683, 0.8127, 0.8331], ["O", 0.5337, 0.868, 0.7746], ["Mg", 0.8678, 0.9134, 0.5189], ["Mg", 0.8926, 0.1005, 0.5637], ["Al", 0.4583, 0.6532, 0.6591], ["O", 0.9889, 0.5777, 0.4929], ["Al", 0.1359, 0.9695, 0.6502], ["Mg", 0.8951, 0.8292, 0.9239], ["Mg", 0.5434, 0.855, 0.8459], ["O", 0.0302, 0.2684, 0.6691], ["O", 0.8454, 0.6592, 0.8722], ["O", 0.9707, 0.3084, 0.777], ["O", 0.9782, 0.7708, 0.6206], ["O", 0.3896, 0.8855, 0.4628], ["Al", 0.4848, 0.8445, 0.5911], ["O", 0.393, 0.548, 0.5687], ["O", 0.3747, 0.8891, 0.8445], ["O", 0.0036, 0.0261, 0.6483], ["Al", 0.021, 0.7622, 0.6735], ["Al", 0.3178, 0.1574, 0.81], ["O", 0.4244, 0.2965, 0.952], ["O", 0.8896, 0.9396, 0.575], ["Mg", 0.6321, 0.3626, 0.5303], ["O", 0.1267, 0.0308, 0.8954], ["Mg", 0.5901, 0.5721, 0.8222], ["Mg", 0.5215, 0.5895, 0.5374], ["O", 0.5471, 0.0714, 0.6796], ["Mg", 0.2624, 0.7904, 0.6297], ["O", 0.7482, 0.3426, 0.7594], ["O", 0.0241, 0.7907, 0.5259], ["O", 0.558, 0.5345, 0.7678], ["O", 0.5499, 0.4725, 0.4999], ["O", 0.1832, 0.24, 0.9137], ["O", 0.7506, 0.2847, 0.9252], ["Al", 0.6476, 0.1321, 0.5112], ["O", 0.721, 0.2523, 0.4938], ["Mg", 0.879, 0.093, 0.8528], ["O", 0.3174, 0.6764, 0.6677], ["O", 0.1908, 0.5805, 0.7951], ["O", 0.7059, 0.5114, 0.7091], ["O", 0.8018, 0.7608, 0.5026], ["Al", 0.351, 0.5426, 0.8757], ["Mg", 0.4207, 0.343, 0.8391], ["Al", 0.7255, 0.7354, 0.871], ["Al", 0.8383, 0.2841, 0.7943], ["Al", 0.4011, 0.8046, 0.5067], ["Mg", 0.2306, 0.8029, 0.7193], ["O", 0.921, 0.6192, 0.5624], ["O", 0.9842, 0.4754, 0.609], ["O", 0.7797, 0.1059, 0.6943], ["O", 0.5535, 0.0215, 0.8293], ["Mg", 0.1608, 0.6929, 0.5304], ["O", 0.5915, 0.687, 0.8634], ["O", 0.1894, 0.0191, 0.9696], ["Mg", 0.1011, 0.397, 0.638], ["O", 0.1494, 0.27, 0.595], ["O", 0.7863, 0.6069, 0.6266], ["Mg", 0.8871, 0.9052, 0.634], ["Mg", 0.0284, 0.3564, 0.7231], ["Mg", 0.7163, 0.5126, 0.5849], ["O", 0.01, 0.0893, 0.7324], ["Mg", 0.9085, 0.9954, 0.7096], ["Mg", 0.712, 0.3518, 0.7038], ["Al", 0.2811, 0.7992, 0.8667], ["Al", 0.2313, 0.9716, 0.9237], ["O", 0.7577, 0.5734, 0.807], ["Al", 0.6258, 0.6126, 0.7306], ["O", 0.7387, 0.793, 0.9177], ["Mg", 0.8313, 0.5202, 0.6744], ["Al", 0.5187, 0.1656, 0.717], ["O", 0.9295, 0.4952, 0.727], ["Mg", 0.2878, 0.8791, 0.795], ["O", 0.3832, 0.1754, 0.8546], ["Mg", 0.707, 0.6903, 0.9594], ["O", 0.5755, 0.1312, 0.9562], ["O", 0.2474, 0.4661, 0.6234], ["O", 0.551, 0.9262, 0.8993], ["Mg", 0.2877, 0.0298, 0.7301], ["O", 0.2524, 0.4609, 0.955], ["O", 0.7169, 0.8393, 0.8342], ["O", 0.2503, 0.2376, 0.5116], ["O", 0.9931, 0.5408, 0.8301], ["Mg", 0.0401, 0.8613, 0.5775], ["O", 0.3905, 0.9122, 0.622], ["Mg", 0.8691, 0.3343, 0.5144], ["O", 0.1696, 0.9344, 0.6015], ["O", 0.8073, 0.3592, 0.6593], ["O", 0.8837, 0.9152, 0.4612], ["O", 0.2751, 0.7369, 0.4951], ["Mg", 0.3376, 0.21, 0.9097], ["O", 0.4198, 0.5152, 0.8301], ["O", 0.1478, 0.8359, 0.6698], ["O", 0.368, 0.9074, 0.7082], ["O", 0.3958, 0.8722, 0.5506], ["Al", 0.3792, 0.4222, 0.9358], ["Al", 0.7036, 0.1499, 0.9309], ["Mg", 0.2744, 0.518, 0.6777], ["Mg", 0.9141, 0.29, 0.919], ["Mg", 0.0788, 0.0352, 0.7784], ["Al", 0.9258, 0.6866, 0.5188], ["O", 0.6206, 0.8602, 0.5727], ["Mg", 0.0458, 0.1597, 0.6141], ["O", 0.5841, 0.3118, 0.8305], ["O", 0.4676, 0.5142, 0.6467], ["O", 0.5655, 0.3017, 0.7155], ["Mg", 0.4517, 0.7953, 0.7334], ["O", 0.3365, 0.3873, 0.887], ["Mg", 0.9693, 0.3811, 0.8511], ["O", 0.9656, 0.2154, 0.871], ["Mg", 0.1597, 0.3987, 0.9059], ["Mg", 0.5672, 0.2425, 0.6001], ["O", 0.1257, 0.4731, 0.6928], ["Mg", 0.1206, 0.2843, 0.7926]]}, "structure_after_r2scan": {"lattice_angstrom": [[12.272, 0.0, 0.0], [0.0, 12.272, 0.0], [0.0, 0.0, 34.336]], "sites_fractional": [["Ga", 0.9714, 0.9878, 0.4306], ["Ga", 0.2617, 0.279, 0.4569], ["Ga", 0.9633, 0.492, 0.4483], ["Ga", 0.2787, 0.7786, 0.4422], ["Ga", 0.4846, 0.9878, 0.4434], ["Ga", 0.7565, 0.2886, 0.4425], ["Ga", 0.4747, 0.4682, 0.4533], ["Ga", 0.7904, 0.7909, 0.4464], ["Sb", 0.1192, 0.381, 0.4092], ["Sb", 0.367, 0.1352, 0.4066], ["Sb", 0.1292, 0.8767, 0.4002], ["Sb", 0.382, 0.6222, 0.4052], ["Sb", 0.6097, 0.3811, 0.4004], ["Sb", 0.866, 0.1437, 0.3989], ["Sb", 0.6266, 0.8736, 0.4033], ["Sb", 0.8718, 0.6331, 0.4014], ["Ga", 0.0082, 0.258, 0.358], ["Ga", 0.2537, 0.0086, 0.3576], ["Ga", 0.0005, 0.7489, 0.3562], ["Ga", 0.2494, 0.5004, 0.3607], ["Ga", 0.4947, 0.2454, 0.3574], ["Ga", 0.7473, 0.999, 0.3575], ["Ga", 0.5029, 0.7461, 0.3583], ["Ga", 0.7457, 0.5034, 0.3575], ["Sb", 0.125, 0.125, 0.3127], ["Sb", 0.375, 0.375, 0.3127], ["Sb", 0.125, 0.625, 0.3127], ["Sb", 0.375, 0.875, 0.3127], ["Sb", 0.625, 0.125, 0.3127], ["Sb", 0.875, 0.375, 0.3127], ["Sb", 0.625, 0.625, 0.3127], ["Sb", 0.875, 0.875, 0.3127], ["Ga", 0.0, 0.0, 0.2681], ["Ga", 0.25, 0.25, 0.2681], ["Ga", 0.0, 0.5, 0.2681], ["Ga", 0.25, 0.75, 0.2681], ["Ga", 0.5, 0.0, 0.2681], ["Ga", 0.75, 0.25, 0.2681], ["Ga", 0.5, 0.5, 0.2681], ["Ga", 0.75, 0.75, 0.2681], ["Sb", 0.125, 0.375, 0.2234], ["Sb", 0.375, 0.125, 0.2234], ["Sb", 0.125, 0.875, 0.2234], ["Sb", 0.375, 0.625, 0.2234], ["Sb", 0.625, 0.375, 0.2234], ["Sb", 0.875, 0.125, 0.2234], ["Sb", 0.625, 0.875, 0.2234], ["Sb", 0.875, 0.625, 0.2234], ["Ga", 0.0, 0.25, 0.1787], ["Ga", 0.25, 0.0, 0.1787], ["Ga", 0.0, 0.75, 0.1787], ["Ga", 0.25, 0.5, 0.1787], ["Ga", 0.5, 0.25, 0.1787], ["Ga", 0.75, 0.0, 0.1787], ["Ga", 0.5, 0.75, 0.1787], ["Ga", 0.75, 0.5, 0.1787], ["Sb", 0.125, 0.125, 0.134], ["Sb", 0.375, 0.375, 0.134], ["Sb", 0.125, 0.625, 0.134], ["Sb", 0.375, 0.875, 0.134], ["Sb", 0.625, 0.125, 0.134], ["Sb", 0.875, 0.375, 0.134], ["Sb", 0.625, 0.625, 0.134], ["Sb", 0.875, 0.875, 0.134], ["Ga", 0.0085, 0.9899, 0.0897], ["Ga", 0.253, 0.2496, 0.089], ["Ga", 0.0006, 0.4985, 0.0915], ["Ga", 0.2494, 0.7457, 0.0891], ["Ga", 0.5024, 0.0023, 0.0886], ["Ga", 0.7465, 0.2486, 0.0874], ["Ga", 0.5027, 0.4973, 0.086], ["Ga", 0.7495, 0.7512, 0.0882], ["Sb", 0.1263, 0.381, 0.0462], ["Sb", 0.3778, 0.1267, 0.0433], ["Sb", 0.1187, 0.8573, 0.0429], ["Sb", 0.3723, 0.6243, 0.043], ["Sb", 0.6223, 0.3641, 0.0351], ["Sb", 0.8654, 0.1, 0.0477], ["Sb", 0.6316, 0.8815, 0.0433], ["Sb", 0.8851, 0.6247, 0.0453], ["Ga", 0.9934, 0.2387, 0.0161], ["Ga", 0.2696, 0.9701, 0.0067], ["Ga", 0.002, 0.7263, 0.9891], ["Ga", 0.2172, 0.5305, 0.9995], ["Ga", 0.5009, 0.226, 0.9881], ["Ga", 0.7914, 0.9591, 0.992], ["Ga", 0.4753, 0.7791, 0.0031], ["Ga", 0.7572, 0.5052, 0.0005], ["Mg", 0.8637, 0.3538, 0.604], ["O", 0.35, 0.0424, 0.9179], ["O", 0.9647, 0.6209, 0.6659], ["O", 0.78, 0.1499, 0.8004], ["O", 0.4367, 0.5357, 0.9193], ["Al", 0.1227, 0.5118, 0.8368], ["O", 0.1773, 0.5284, 0.5424], ["Al", 0.4973, 0.0008, 0.7811], ["O", 0.2087, 0.701, 0.5863], ["Mg", 0.8639, 0.775, 0.7403], ["O", 0.8876, 0.1987, 0.6049], ["O", 0.578, 0.0976, 0.7557], ["Mg", 0.7437, 0.0716, 0.752], ["O", 0.515, 0.6794, 0.7027], ["O", 0.2134, 0.8292, 0.9118], ["O", 0.3572, 0.038, 0.7819], ["Mg", 0.5829, 0.3662, 0.7723], ["Mg", 0.8696, 0.207, 0.6618], ["Mg", 0.0494, 0.927, 0.8584], ["Al", 0.0278, 0.5712, 0.7089], ["O", 0.3927, 0.8981, 0.9849], ["Mg", 0.2968, 0.9788, 0.5776], ["O", 0.3471, 0.3983, 0.4709], ["Mg", 0.6455, 0.7574, 0.5271], ["Al", 0.1098, 0.2372, 0.5424], ["Mg", 0.1145, 0.1796, 0.8647], ["Mg", 0.6315, 0.1483, 0.8255], ["Mg", 0.4318, 0.0235, 0.8682], ["O", 0.7739, 0.5762, 0.9554], ["O", 0.3432, 0.2845, 0.7865], ["O", 0.7474, 0.053, 0.5319], ["O", 0.507, 0.7189, 0.5044], ["Mg", 0.4808, 0.9834, 0.945], ["O", 0.3432, 0.4138, 0.7129], ["Mg", 0.396, 0.9987, 0.6651], ["Mg", 0.1527, 0.6753, 0.9239], ["O", 0.5646, 0.0454, 0.4812], ["O", 0.9735, 0.0023, 0.8169], ["O", 0.721, 0.9242, 0.6387], ["O", 0.1404, 0.6473, 0.9816], ["Al", 0.3835, 0.2147, 0.5392], ["Mg", 0.0194, 0.4889, 0.5485], ["O", 0.9273, 0.7379, 0.7961], ["Al", 0.2492, 0.5648, 0.5865], ["O", 0.5054, 0.729, 0.6207], ["O", 0.1197, 0.3665, 0.8412], ["O", 0.813, 0.3478, 0.8383], ["O", 0.0194, 0.3392, 0.5263], ["O", 0.3435, 0.1269, 0.5757], ["O", 0.9774, 0.428, 0.9112], ["O", 0.3668, 0.3411, 0.562], ["Al", 0.924, 0.621, 0.6128], ["O", 0.7205, 0.6984, 0.7432], ["O", 0.647, 0.6353, 0.5613], ["Mg", 0.8617, 0.8881, 0.8154], ["O", 0.8614, 0.3852, 0.46], ["O", 0.981, 0.2132, 0.9659], ["Mg", 0.2965, 0.2594, 0.6073], ["O", 0.1639, 0.2699, 0.7361], ["O", 0.7024, 0.123, 0.8786], ["Al", 0.3052, 0.2941, 0.7362], ["O", 0.1881, 0.5521, 0.8819], ["O", 0.5506, 0.7241, 0.9623], ["O", 0.5347, 0.2091, 0.5363], ["O", 0.3686, 0.1717, 0.7168], ["Mg", 0.0907, 0.1301, 0.9395], ["O", 0.8846, 0.9268, 0.8767], ["O", 0.3115, 0.7395, 0.7637], ["O", 0.7983, 0.9205, 0.759], ["O", 0.7623, 0.0273, 0.9461], ["Mg", 0.7003, 0.9822, 0.5836], ["O", 0.0677, 0.7021, 0.7252], ["Mg", 0.6644, 0.724, 0.6096], ["O", 0.4371, 0.3023, 0.6311], ["Mg", 0.7836, 0.509, 0.7597], ["Mg", 0.0951, 0.716, 0.7882], ["Al", 0.6702, 0.0493, 0.6571], ["O", 0.171, 0.9291, 0.7552], ["Al", 0.4432, 0.4318, 0.6002], ["Mg", 0.6993, 0.3068, 0.872], ["O", 0.0353, 0.1171, 0.5485], ["Mg", 0.3314, 0.5922, 0.7864], ["O", 0.5787, 0.4046, 0.5832], ["Mg", 0.1035, 0.1612, 0.6983], ["O", 0.8557, 0.827, 0.9777], ["O", 0.1672, 0.1444, 0.8103], ["Mg", 0.7073, 0.9515, 0.8938], ["O", 0.2122, 0.0612, 0.6725], ["Mg", 0.4653, 0.3839, 0.6795], ["Mg", 0.3063, 0.4445, 0.5248], ["Al", 0.8775, 0.626, 0.8261], ["O", 0.3528, 0.687, 0.878], ["Mg", 0.6766, 0.8229, 0.7747], ["O", 0.9091, 0.8421, 0.6904], ["O", 0.6537, 0.1179, 0.6121], ["O", 0.9914, 0.7043, 0.9343], ["Mg", 0.4908, 0.6826, 0.9112], ["Mg", 0.9032, 0.5697, 0.9165], ["O", 0.7816, 0.3915, 0.5557], ["O", 0.1596, 0.812, 0.833], ["O", 0.5247, 0.8617, 0.7737], ["Mg", 0.8521, 0.9155, 0.5175], ["Mg", 0.8833, 0.0982, 0.5625], ["Al", 0.4492, 0.6496, 0.6582], ["O", 0.9806, 0.5743, 0.4922], ["Al", 0.1257, 0.9676, 0.6488], ["Mg", 0.8843, 0.8154, 0.9169], ["Mg", 0.5346, 0.853, 0.844], ["O", 0.0238, 0.2658, 0.6671], ["O", 0.8434, 0.6685, 0.8739], ["O", 0.9632, 0.3074, 0.7757], ["O", 0.9704, 0.7687, 0.6193], ["O", 0.3841, 0.8833, 0.4614], ["Al", 0.4749, 0.8413, 0.59], ["O", 0.3862, 0.5433, 0.5681], ["O", 0.366, 0.888, 0.8439], ["O", 0.9918, 0.022, 0.6479], ["Al", 0.0128, 0.7598, 0.6716], ["Al", 0.3105, 0.1554, 0.8081], ["O", 0.4198, 0.2928, 0.9508], ["O", 0.879, 0.9368, 0.5738], ["Mg", 0.6266, 0.3592, 0.5297], ["O", 0.1239, 0.0304, 0.8921], ["Mg", 0.5827, 0.5671, 0.8219], ["Mg", 0.514, 0.5868, 0.5368], ["O", 0.5384, 0.0668, 0.6777], ["Mg", 0.2565, 0.787, 0.6302], ["O", 0.7403, 0.3493, 0.7594], ["O", 0.0213, 0.7878, 0.5247], ["O", 0.5582, 0.5302, 0.7673], ["O", 0.5446, 0.4698, 0.4996], ["O", 0.1769, 0.2388, 0.9136], ["O", 0.7439, 0.2816, 0.9282], ["Al", 0.6402, 0.1295, 0.51], ["O", 0.7161, 0.2488, 0.4932], ["Mg", 0.8746, 0.0964, 0.8511], ["O", 0.3091, 0.672, 0.6676], ["O", 0.1774, 0.5756, 0.7966], ["O", 0.6918, 0.5082, 0.7053], ["O", 0.7956, 0.759, 0.502], ["Al", 0.3443, 0.5408, 0.8757], ["Mg", 0.4137, 0.3406, 0.8376], ["Al", 0.7149, 0.7321, 0.8682], ["Al", 0.8301, 0.286, 0.7927], ["Al", 0.3953, 0.8027, 0.5054], ["Mg", 0.2175, 0.8035, 0.7189], ["O", 0.9159, 0.6197, 0.5614], ["O", 0.9769, 0.4732, 0.6078], ["O", 0.7722, 0.099, 0.692], ["O", 0.5458, 0.0188, 0.8275], ["Mg", 0.1578, 0.6933, 0.5304], ["O", 0.5814, 0.683, 0.8624], ["O", 0.1777, 0.0163, 0.9674], ["Mg", 0.093, 0.3953, 0.6369], ["O", 0.1436, 0.2653, 0.593], ["O", 0.7794, 0.6048, 0.6256], ["Mg", 0.8759, 0.8989, 0.6324], ["Mg", 0.0174, 0.3551, 0.7217], ["Mg", 0.7084, 0.51, 0.5841], ["O", 0.9987, 0.092, 0.7304], ["Mg", 0.9067, 0.9946, 0.7046], ["Mg", 0.7063, 0.35, 0.7035], ["Al", 0.2736, 0.798, 0.8659], ["Al", 0.2253, 0.9705, 0.9216], ["O", 0.7512, 0.5749, 0.8111], ["Al", 0.6152, 0.6085, 0.7282], ["O", 0.725, 0.7995, 0.9129], ["Mg", 0.8224, 0.5189, 0.6735], ["Al", 0.512, 0.1607, 0.7153], ["O", 0.9166, 0.4991, 0.7271], ["Mg", 0.2772, 0.8812, 0.7946], ["O", 0.373, 0.1731, 0.8533], ["Mg", 0.7094, 0.7267, 0.9612], ["O", 0.5689, 0.1242, 0.957], ["O", 0.2377, 0.4649, 0.6231], ["O", 0.5436, 0.9282, 0.8973], ["Mg", 0.2785, 0.028, 0.729], ["O", 0.2462, 0.4521, 0.9559], ["O", 0.7078, 0.836, 0.8319], ["O", 0.2458, 0.2315, 0.5101], ["O", 0.9826, 0.5355, 0.8352], ["Mg", 0.0301, 0.8607, 0.5758], ["O", 0.3795, 0.9078, 0.6209], ["Mg", 0.8653, 0.3329, 0.5137], ["O", 0.1572, 0.9373, 0.5999], ["O", 0.803, 0.3559, 0.6591], ["O", 0.876, 0.9136, 0.4601], ["O", 0.2692, 0.7355, 0.4937], ["Mg", 0.3302, 0.2087, 0.9083], ["O", 0.4113, 0.5139, 0.8297], ["O", 0.1388, 0.8342, 0.6685], ["O", 0.357, 0.9042, 0.7075], ["O", 0.3879, 0.8702, 0.5492], ["Al", 0.373, 0.4187, 0.9351], ["Al", 0.6945, 0.1476, 0.9309], ["Mg", 0.2643, 0.5145, 0.6777], ["Mg", 0.906, 0.2876, 0.924], ["Mg", 0.0684, 0.0387, 0.7762], ["Al", 0.9217, 0.6858, 0.5177], ["O", 0.6101, 0.857, 0.5712], ["Mg", 0.0386, 0.1571, 0.6125], ["O", 0.576, 0.3074, 0.8291], ["O", 0.4616, 0.5116, 0.6452], ["O", 0.5597, 0.2963, 0.7144], ["Mg", 0.4379, 0.7908, 0.733], ["O", 0.3325, 0.3851, 0.8865], ["Mg", 0.9587, 0.3757, 0.8546], ["O", 0.9609, 0.2097, 0.8768], ["Mg", 0.151, 0.3963, 0.908], ["Mg", 0.5589, 0.2376, 0.5992], ["O", 0.1151, 0.4706, 0.6932], ["Mg", 0.1131, 0.2861, 0.7909]]}, "definitions": "The barrier for holes is the channel's valence edge less the insulator's, and that for electrons is the insulator's conduction edge less the channel's. By our own rule, the glass's valence edge passes over one filled level for every 20 anions, which in oxides usually puts it 0.2 to 0.7 eV under the highest, and with nitrogen can put it further. Its conduction edge passes over up to as many empty levels that are spread over fewer than ten atoms.", "run_times": ["r²SCAN and HSE06 on the channel's crystal in our DFT code (8 atoms): 64 s on 16 vCPUs (AMD EPYC).", "melt, quench and vibrations of the glass with PET-MAD, 6 runs (129 atoms): 3,215 to 3,412 s each on 4 vCPUs (AMD EPYC).", "r²SCAN relaxation of the glass in our DFT code, 6 runs (129 atoms): 93 to 545 s each on 16 vCPUs (AMD EPYC, Intel Xeon).", "levels of the glass in our DFT code, once with HSE06 and twice with dielectric-dependent PBE0, 6 runs (129 atoms): 276 to 616 s each on 16 vCPUs (AMD EPYC, Intel Xeon).", "melt and quench of the insulator on the channel with PET-MAD, 10 runs (300 atoms): 739 to 4,702 s each on 16 vCPUs (AMD EPYC, Intel Xeon).", "r²SCAN relaxation of the stack in our DFT code, 10 runs (300 atoms): 283 to 785 s each on 16 vCPUs (AMD EPYC, Intel Xeon)."]}